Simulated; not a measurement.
{"formula": "ScSbSe3", "space_group": "R3m", "property": "point defect", "of": {"defect": "interstitial Se"}, "method": {"name": "r²SCAN+rVV10 supercell at one k-point, searched from several starting structures in PBEsol, corrected for its size, and set against HSE06's band edges", "program": "VASP 6.6.1, with our DFT code for the band edges and the permittivity, and pydefect 0.10.1 for the correction"}, "notes": ["Charges from 0 to −2 were calculated, in a supercell of 50 atoms whose images lie 10.4 Å apart. There, at one mean-value k-point, away from Γ, VASP relaxed nine defect structures with PBEsol, and then, with r²SCAN+rVV10, the best at each charge that the defect held. A relaxation stops, often at its first step in the second functional, once it is predicted to gain under 4 meV more in the first or 8 meV in the second, and that gain is counted. One that runs out of steps may have up to 50 meV left. The size correction (after Kumagai and Oba) uses a static permittivity of 12 to 53 by axis.", "The remaining notes are on the crystal's structure and ground state.", "Without spin–orbit coupling, a narrow gap in r²SCAN+rVV10 of a compound of Sb, Te, Hg or Tl can be too wide as well as too narrow.", "With spin–orbit coupling a gap in r²SCAN+rVV10 is usually too narrow, so it needn't be nearer the real one than the gap without."], "caution": "Some of these results are doubtful; see the notes after them.", "values": {"host_band_gap_eV": 1.24, "stable_charges": [0, -2], "further_charges_may_be_stable": true, "transition_levels": [{"charges": "0/-2", "above_valence_band_eV": 0.37, "below_conduction_band_eV": 0.87}], "formation_energy_with_fermi_level_at_valence_band_top_eV": {"0": 1.69, "-2": 2.42}, "formation_energy_with_fermi_level_in_mid_gap_eV": 1.18, "growth_for_these_energies": {"favours_the_defect": "most", "chemical_potentials_from_elements_at_0_K_eV": {"Se": -0.01}, "in_equilibrium_with": ["the phases into which the crystal would decompose, in its place", "solid Sb₂Se₃ from the Materials Project", "solid SbSe₂ (structure by analogy)"]}, "opposite_growth": {"chemical_potentials_from_elements_at_0_K_eV": {"Se": -0.48}, "in_equilibrium_with": ["the phases into which the crystal would decompose, in its place", "elemental Sb", "solid Sb₂Se₃ from the Materials Project"], "adds_to_formation_energy_eV": 0.47}}, "structure": {"cell": {"a": 3.935, "c": 28.501}, "sites": [["Sc", "3a", 0, 0, 0], ["Sb", "3a", 0, 0, 0.2031], ["Se", "3a", 0, 0, 0.38], ["Se", "3a", 0, 0, 0.6077], ["Se", "3a", 0, 0, 0.8157]], "relaxed_in": "r²SCAN+rVV10", "starting_structure": "a calculated one, made by putting other elements into a structure from the Materials Project or the Crystallography Open Database and relaxing it with the learned potential PET-OMat"}, "ground_state": {"method": "r²SCAN+rVV10", "program": "our DFT code", "energy_above_hull_meV_per_atom": 41, "magnetic_order": "none"}, "notes_on_the_results": {"notes": ["Aligned by the mean electrostatic potential, HSE06's valence-band top lies 0.09 eV below r²SCAN+rVV10's, and its conduction-band bottom 0.05 eV above r²SCAN+rVV10's, whose gap is 1.10 eV with the supercell's settings. These values leave out spin–orbit coupling, which narrows the ground state's gap by 0.26 eV. Unless it is said below, a deep level stays put while those edges move, so its depth changes by that edge's shift.", "The level (0/−2) is where those two charges cross, but the charge −1 may be stable between them, since the search for a trapped hole found only one that has at most a quarter of its orbital on any one atom, and whose depth this method can't give. The charge of 0 may not be stable at all, since the state at a charge of −1 may lie lower.", "At a charge of −2, it has 3 Sb at 2.56 to 2.86 Å and 2 Se at 3.01 to 3.04 Å, and one Sb atom has moved 2.4 Å away from it. At a charge of 0, it has 1 Se at 2.33 Å and 2 Sc at 2.54 to 2.75 Å, and one Se atom has moved 1.2 Å away from it.", "These energies put the crystal 41 meV per atom above its competing phases of other formulas, so it is taken as level with them, which narrows the chemical potentials' range or fixes them. From its element at 0 K, whatever else that would form, it costs 0.01 eV less.", "No run was made at a positive charge, since the search stops where PBEsol shows no level of the defect's own for more holes, so such a state isn't ruled out.", "These further numbers aren't settled. At a charge of −1 the search for a trapped hole found one that is bound by 0.18 eV, but only 23% of it lies on its leading atom. The distortion that traps the hole costs 0.45 eV, so that its light would peak at 0.61 eV.", "With the Fermi level less than 0.03 eV below the conduction-band bottom its energy is below zero, so it would form until it had pushed the Fermi level back.", "Only its likeliest places were calculated, so a lower one may have been missed. At a charge of −2 it has pushed one Sb so far that it may have taken that atom's site, and left that atom as the interstitial. The two may then cost less apart. Only the nearest neighbours are listed, so longer bonds may be left out.", "The remaining notes are on the crystal's structure and ground state.", "Another structure of this formula, one from Alexandria in space group P2_1/m, lies 14 meV per atom below the crystal."], "on_the_method": {"known_error": "This sort of defect wasn't checked systematically, but donors' levels deeper than 0.1 eV were 0.4 eV from measured ones on average, and anion vacancies' 0.6 eV; formation energies were 0.5 eV off for Schottky and Frenkel pairs, nearly all in halides, and a like calculation of neutral oxygen vacancies was 0.8 eV off."}}, "run_times": {"this_property": ["Our DFT code, r²SCAN single point, 2 runs (5 atoms): 6 s (100 k-points) and 7 s (392 k-points) on 4 vCPUs (AMD EPYC).", "Our DFT code, r²SCAN single point with band energies, 4 runs (5 atoms, 100 k-points): from 7 s (bands at 60 k-points) to 9 s (bands at 19 k-points) on 4 vCPUs (AMD EPYC), summing to 31 s.", "Our DFT code, HSE06 single point with band energies (5 atoms, 121 k-points, bands at 3 k-points): 56 s on 16 vCPUs (AMD EPYC).", "Our DFT code, r²SCAN single point with band energies (5 atoms, 169 k-points, bands at 4 k-points): 7 s on 4 vCPUs (AMD EPYC).", "Our DFT code, r²SCAN DFPT Γ-point phonons, permittivity and Born charges with their ground state (5 atoms, 242 k-points, further k-points of its own for the field's response): 38 s on 16 vCPUs (AMD EPYC).", "pydefect, finite-size charge corrections, 12 runs: 2 to 3 s each on 4 vCPUs (Intel Xeon), summing to 27 s.", "Its runs, timed or not, include those on the perfect crystal, and any on an element, but not those behind its hull of competing phases."]}}